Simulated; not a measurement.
{"formula": "Gd2Ge2O7", "space_group": "P-1", "property": "band gap and magnetic moments under pressure", "method": {"name": "r²SCAN, from cells of slightly less and more volume with the shape and atoms relaxed, at 0 K", "program": "dft", "known_error": "In our tests of r²SCAN on nine mostly stiff crystals without moments, the gap's dE/d ln V was on average 1.0 eV from the measured one and its dE/dP 7 meV per GPa, though a soft crystal's error per GPa can be many times that, and those tests say nothing of a magnet's slopes."}, "notes": ["The remaining notes are on the crystal's structure and ground state.", "The gap in r²SCAN is typically 20 to 30% too narrow, by our tests.", "r²SCAN can choose the wrong magnetic order, or give one to a crystal that really has none."], "caution": "The crystal's structure or ground state is in some doubt; see the notes after the results.", "structure": {"cell": {"a": 6.842, "b": 6.842, "c": 12.448, "alpha": 96.01, "beta": 90.9, "gamma": 91.59}, "sites": [["Gd", "2i", 0.0438, 0.3341, 0.1146], ["Gd", "2i", 0.1157, 0.1093, 0.3614], ["Gd", "2i", 0.3141, 0.8349, 0.1131], ["Gd", "2i", 0.3872, 0.1801, 0.633], ["Ge", "2i", 0.1298, 0.6353, 0.3791], ["Ge", "2i", 0.1638, 0.1403, 0.8844], ["Ge", "2i", 0.3804, 0.7042, 0.5962], ["Ge", "2i", 0.4904, 0.6559, 0.827], ["O", "2i", 0.0001, 0.6664, 0.0808], ["O", "2i", 0.0057, 0.0242, 0.1865], ["O", "2i", 0.0534, 0.2094, 0.5687], ["O", "2i", 0.0563, 0.4176, 0.3045], ["O", "2i", 0.2202, 0.8898, 0.63], ["O", "2i", 0.2353, 0.0902, 0.0129], ["O", "2i", 0.277, 0.8011, 0.3131], ["O", "2i", 0.2961, 0.71, 0.9114], ["O", "2i", 0.2875, 0.5556, 0.4808], ["O", "2i", 0.3411, 0.4976, 0.1231], ["O", "2i", 0.3671, 0.2029, 0.8139], ["O", "2i", 0.4046, 0.5344, 0.6928], ["O", "2i", 0.3832, 0.1445, 0.2208], ["O", "2i", 0.4211, 0.1588, 0.4475]], "relaxed_in": "r²SCAN", "starting_structure": "a calculated one from the Open Quantum Materials Database"}, "values": {"gap_slope_with_pressure_meV_per_GPa": null, "gap_slope_with_log_volume_eV": null, "least_direct_gap_slope_with_log_volume_eV": null, "log_moment_slope_with_log_volume": null, "hydrostatic_bulk_modulus_GPa": null}, "ground_state": {"method": "r²SCAN", "program": "dft", "energy_above_hull_meV_per_atom": 11, "band_gap_eV": 4.13, "magnetic_order": "ferrimagnetic", "kind_of_order_is_decided_in_this_method": false}, "notes_on_the_results": {"notes": ["Under pressure the structure rearranges, with atoms moving by up to 0.12 Å, so the numbers that follow may be far off, and don't count as results. With 2% less and more volume (steps of 0.02 in ln V), and the shape and atoms relaxed, in the same magnetic order, the pressure changes by +2.53 and −2.06 GPa, which is a bulk modulus of 115 GPa. Each 1% of volume changes a by 0.32%, b by 0.34% and c by 0.30%, and the angles too. The r²SCAN gap changes by +59 meV when squeezed and by −44 meV when stretched, so dE/d ln V is −2.58 eV and dE/dP is 22.5 meV per GPa. The least direct gap changes by +40 meV when squeezed and by −34 meV when stretched, so its dE/d ln V is −1.85 eV and its dE/dP is 16.1 meV per GPa. The integral of the spin density's size, which is 1.28 μB per atom, changes by −0.02% when squeezed and by +0.02% when stretched, so d ln m/d ln V is 0.01.", "The remaining notes are on the crystal's structure and ground state.", "The crystal lies 11 meV per atom above another structure of this formula, one from OQMD in space group P4_12_12.", "The magnetic order is undecided, since the lowest states are too close to rank with confidence. Its opposed Gd moments are equal, as in an antiferromagnet, and it counts as ferrimagnetic only because no symmetry relates their sites."]}, "run_times": {"this_property": ["r²SCAN relaxation in a fixed cell, 11 runs (44 atoms, 72 k-points, spin-polarised): from 5.7 min (4 steps) to 13 min (7 steps) on 16 vCPUs (Intel Xeon), summing to 89 min.", "r²SCAN single point with band energies, 3 runs (44 atoms, 72 k-points, bands at 50 k-points, spin-polarised): 1.8 to 2.9 min each on 16 vCPUs (Intel Xeon), summing to 7.4 min.", "Together these used 26 vCPU-hours."]}}